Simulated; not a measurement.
{"step": "RuF5* + AlH3* → AlH3F* + RuF4*", "face": "RuAl(100)", "about": "Part of a network of reactions for the thermal atomic layer deposition of RuAl on itself. The slab was cut from the crystal at rev-vdW-DF2's lattice (a = 2.993 Å), and is 8.8 Å thick, with its lowest 57% of atoms held and Al outermost. In rev-vdW-DF2 it had the lowest surface energy of 8 endings of 5 low-index faces that aren't polar, each in its smallest cell, at chemical potentials midway between those of the film's equilibria with its two neighbouring solids. In rev-vdW-DF2's tests of this slab with Cl, CO and an adatom, a finer k-mesh than the energies' moved an energy of adsorption by up to 0.02 eV (0.9%), a wider cell (where the site was the same) by 0.02 eV (0.9%), and more held layers by 0.02 eV (1.2%), where the percentages are of those energies' mean size.", "method": "Plane-wave PAW DFT in our DFT code. rev-vdW-DF2 made the structures and vibrations, from starts that learned potentials proposed, and r²SCAN+rVV10, optB88-vdW and RPBE are single points on those structures. optB88-vdW is close kin to rev-vdW-DF2, so their agreement shows little, and RPBE has no dispersion, so it binds large fragments too weakly. A star marks what is adsorbed. Each fragment is alone in its cell on a clean face, where a film that grows is crowded and rough. Energies are electronic, with no zero-point energy unless they say so. The slab is Al48Ru36, with its lowest 48 atoms held, in a cell of 1.07 nm² by 25 Å, with a dipole correction. Its k-mesh is 2×2 shifted for structures and 3×3 for energies, which are extrapolated from a Gaussian smearing of 0.2 eV. Each energy had a search for lower electronic states. rev-vdW-DF2's also tested for a magnet, and the other methods have spin only where it found one. Wavenumbers are with the slab held still, so by the reduced mass the stretch of a bond to one of its atoms is too low, by up to about half where that atom is much the lighter. Reactants and products are each at their lowest found, and apart, from runs that aren't among those timed here. For a metal complex that any cycle doses, a whole silane, H2, O2, O3 and N2O, that is only among the forms in which it lands from the gas. Atoms count as bonded within 1.22 times the sum of their covalent radii plus 0.1 Å, and hollows of different stacking aren't told apart.", "search": "The learned potential PET-MAD began 36 scans and 80 guesses with the bonds half made, and refined the lowest, which it also tried at 24 other places. Another learned potential climbed from 32 copies of the lowest tops. DFT tried 2 of the lowest paths, and a lower one may exist. Moves between sites and conformers are taken to be faster than the step. One calculator jumped between all these structures, which is the likely cause of any warning on its trajectory's energy.", "known_errors": ["Against 15 barriers of small molecules on Ru, Rh, Ir and NiAl, derived from measurements (three are those of functionals that match molecular beams, one of them RPBE), the mean absolute error was 0.41 eV (46% of the mean size) in rev-vdW-DF2, 0.50 (55%) in r²SCAN+rVV10, 0.35 (39%) in optB88-vdW and 0.16 (18%) in RPBE. On average rev-vdW-DF2 put the 7 from the gas 0.56 eV (77%) too low, the 5 splittings on the surface 0.29 eV (31%) too low and the 3 recombinations 0.28 eV (22%) too high. In rev-vdW-DF2, 29 differences between them of over 0.2 eV (0.87 on average) were 58% off, and 86% had the right sign. So rev-vdW-DF2 missed our pass mark (0.2 eV and 25%, with differences under 50% off and 85% right in sign). RPBE met it. Trends between faces are barely tested. No measured case had a halogen, a precursor or a large ligand, or was on Mo or a silicide.", "In all 26 whole reactions that were checked against tabulated enthalpies (of metal halides, carbonyls and RuO₄), all four methods put the way from the gaseous precursor to the film too far uphill, by a mean 1.6 to 1.9 eV a molecule (47% to 57% of the mean size). Their spread doesn't show this error, and how it's shared among the steps is unknown.", "A random 162 steps were searched again on PET-MAD alone, about three times as hard and from another seed. In rev-vdW-DF2 its top was over 0.1 eV lower (about 14% of a typical barrier) in 24, and that much higher in 11. Only 10 of the lower ones were converged saddles that lead to the products, and those were at most 0.5 eV lower.", "As a test of the program alone, VASP made r²SCAN+rVV10 single points on the same structures for 1099 steps of smaller fragments without spin. Its barriers differed from our DFT code's by a mean 0.004 eV (0.6% of their mean size), and by at most 0.03."], "outcome": "The top is a saddle that was converged on DFT's forces, with a negative curvature along its mode. DFT relaxations from its two sides gave the structures before and after it. Those could stop at 0.05 eV/Å, so either may be a shelf and no true minimum.", "top_above_the_reactants_eV": {"rev-vdW-DF2": 0.8, "r²SCAN+rVV10": 0.93, "optB88-vdW": 0.76, "RPBE": 0.78, "range": "0.17 eV, 21% of their mean size (0.17 eV without RPBE)"}, "reaction_energy_eV": {"rev-vdW-DF2": -2.38, "r²SCAN+rVV10": -2.52, "optB88-vdW": -2.39, "RPBE": -2.24, "range": "0.28 eV, 12% of their mean size (0.14 eV without RPBE)", "signs": "agree"}, "rates": {"about": "By transition-state theory, at kT/h over the highest in free energy of the top and the two sides, with no tunnelling, diffusion or count of equivalent paths. Where two fragments meet, a constant is per site, and is to be multiplied by both coverages. The adsorbate's atoms vibrate harmonically on a rigid slab, with imaginary modes and those under 50 cm⁻¹ raised to that, which understates the entropy of what is loosely bound.", "°C": [200, 300, 400], "forward": {"rev-vdW-DF2_zero_point_change_to_the_top_eV": -0.03, "rev-vdW-DF2_prefactor_over_the_top_at_300_°C_per_s": "2.0e+13", "log10_rate_constant_per_s": {"rev-vdW-DF2": [5.1, 6.6, 7.6], "r²SCAN+rVV10": [3.6, 5.3, 6.6], "optB88-vdW": [5.4, 6.8, 7.8], "RPBE": [5.2, 6.7, 7.7], "range": [1.8, 1.5, 1.2], "range_without_RPBE": [1.8, 1.5, 1.2]}}, "backward": {"rev-vdW-DF2_zero_point_change_to_the_top_eV": -0.06, "rev-vdW-DF2_prefactor_over_the_top_at_300_°C_per_s": "7.4e+13", "log10_rate_constant_per_s": {"rev-vdW-DF2": [-19.4, -13.5, -9.4], "r²SCAN+rVV10": [-22.4, -16.0, -11.4], "optB88-vdW": [-19.2, -13.3, -9.2], "RPBE": [-17.8, -12.2, -8.2], "range": [4.6, 3.8, 3.2], "range_without_RPBE": [3.2, 2.7, 2.2]}}}, "in_rev-vdW-DF2": {"apart": {"RuF5*": "Ru to 4 Al and 1 Ru; F to 1 Al (×4)", "AlH3*": "Al to 4 Al and 1 Ru; H to 1 Al (×2)", "AlH3F*": "Al to 4 Al and 1 Ru; F to 1 Al; H to 1 Al (×3)", "RuF4*": "Ru to 4 Al and 1 Ru; F to 1 Al (×4)"}, "along_the_path": {"before": {"eV_against_the_top_on_the_structures_mesh": -0.59, "parting_Ru1–F2_Å": 2.11, "forming_F2–Al7_Å": 5.03, "bonded": "Ru to 4 Al and 1 Ru; F to 1 Al (×4); Al to 4 Al and 1 Ru; H to 1 Al (×2)"}, "top": {"eV_against_the_top_on_the_structures_mesh": 0.0, "parting_Ru1–F2_Å": 2.73, "forming_F2–Al7_Å": 4.08, "bonded": "Ru to 4 Al and 1 Ru; F to 2 Al; F to 1 Al (×3); Al to 4 Al and 1 Ru; H to 1 Al (×2)"}, "after": {"eV_against_the_top_on_the_structures_mesh": -2.95, "parting_Ru1–F2_Å": 4.94, "forming_F2–Al7_Å": 1.86, "bonded": "Ru to 4 Al and 1 Ru; F to 1 Al (×5); Al to 4 Al and 1 Ru; H to 1 Al (×3)"}}, "at_the_top": {"bonds_to_the_slab_Å": {"Ru1–Al(s)": [2.56, 2.67, 2.79, 2.93], "Ru1–Ru(s)": [3.13], "F2–Al(s)": [1.79, 2.42], "F3–Al(s)": [1.77], "F4–Al(s)": [1.79], "F5–Al(s)": [1.78], "Al7–Al(s)": [2.6, 2.6, 2.97, 2.99], "Al7–Ru(s)": [2.67], "H8–Al(s)": [1.77], "H9–Al(s)": [1.77]}, "own_bonds_Å": {"Ru1–F3": 2.11, "Ru1–F4": 2.11, "Ru1–F5": 2.13, "Ru1–F6": 1.91, "Al7–H8": 1.73, "Al7–H9": 1.73, "Al7–H10": 1.59}, "bader_charge_e": -3.59, "bader_charges_e": {"Ru1": 0.63, "F2": -0.9, "F3": -0.81, "F4": -0.81, "F5": -0.81, "F6": -0.57, "Al7": 2.02}, "work_function_eV": {"clean": 3.36, "with_it": 5.62}, "d_band_centre_of_the_bonded_atoms_when_clean_eV": -1.24, "largest_move_of_a_slab_atom_Å": 0.3, "wavenumbers_cm-1": "192i 62 67 103 110 129 152 158 167 178 193 203 262 312 347 352 390 430 436 455 461 464 577 598 684 1208 1288 1348 1370 1865", "structure_Å": "Ru1 0.00 0.00 1.89; F2 1.07 -2.50 1.65; F3 -0.56 2.04 1.88; F4 2.04 0.53 1.93; F5 -2.10 -0.34 1.95; F6 0.11 -0.35 3.76; Al7 5.08 -3.28 1.70; H8 6.74 -2.85 1.86; H9 5.31 -4.98 1.88; H10 4.19 -2.66 2.87; Ru(s) -0.14 0.20 -1.23; Al(s) -0.57 2.27 0.12; Al(s) 1.94 0.61 0.15; Al(s) -2.19 -0.23 0.17; Al(s) 0.30 -1.87 0.16; Al(s) 2.59 -3.49 0.05; Ru(s) 4.82 -3.14 -0.96; Al(s) 4.39 -0.95 -0.01; Al(s) 7.05 -2.68 0.12; Al(s) 5.28 -5.35 0.14"}}, "run_times": ["a search for a fragment's poses with the learned potential PET-MAD (90 atoms): 1,112 s on 16 vCPUs (Intel Xeon).", "a search for a step's saddles with the learned potential PET-MAD (94 atoms): 4,020 s on 16 vCPUs (Intel Xeon).", "rev-vdW-DF2 search for a saddle and its ends in our DFT code, with the learned potential PET-MAD choosing the steps, 2 runs (94 atoms): 707 to 1,085 s each on 16 vCPUs (AMD EPYC).", "rev-vdW-DF2 relaxation of a slab in our DFT code (84 atoms): 28 s on 16 vCPUs (AMD EPYC).", "rev-vdW-DF2 single point on a slab in our DFT code, with a search for lower electronic states, 3 runs (84 to 94 atoms): 19 to 971 s each on 16 vCPUs (AMD EPYC, Intel Xeon).", "r²SCAN+rVV10 single point on a slab in our DFT code, with a search for lower electronic states, 2 runs (84 to 94 atoms): 89 to 147 s each on 16 vCPUs (AMD EPYC).", "optB88-vdW single point on a slab in our DFT code, with a search for lower electronic states, 2 runs (84 to 94 atoms): 37 to 42 s each on 16 vCPUs (AMD EPYC).", "RPBE single point on a slab in our DFT code, with a search for lower electronic states, 2 runs (84 to 94 atoms): 21 to 60 s each on 16 vCPUs (AMD EPYC).", "searches for saddles and their ends with a learned potential, and not DFT (94 atoms): 21 s on one shared H100.", "rev-vdW-DF2 force constants of an adsorbate by finite differences in our DFT code, 2 runs (94 atoms): 587 to 790 s each on 16 vCPUs (Intel Xeon)."]}